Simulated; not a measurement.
{"formula": "Sr2Pt3InGa4", "space_group": "P-4m2", "property": "optical response and colour of a metal", "method": {"name": "r²SCAN", "program": "dft", "known_error": "In our tests on 21 metals, its reflectance near 633 nm missed the measured one by 4 percentage points in the median, but by 19 to 28 in copper, TiN and AuAl₂, and in an earlier test by 38 in VN."}, "notes": ["The spectrum is that of independent particles, without local fields or spin–orbit coupling. The free electrons' damping isn't calculated, but taken as 0.1 eV. The transitions between bands are smeared by 0.1 eV, and their lifetimes, which would smooth peaks and dips, are left out.", "A reflectance is a flat surface's at normal incidence, and the colour is that of its mirror reflection in daylight. They and ε are means over polarisations. The film is free-standing and has that mean ε, and the sunlight is AM1.5G. The sphere is far smaller than the wavelength, and a value for a range is a mean over photon energy.", "The lowest plasmon is taken as the first energy at which ε₁ rises through zero with an ε₂ under 2, or under 5 if that zero is sharp. The strongest peak of energy loss can lie far higher. Over 8 eV ε₁ often grazes zero, so the plasmon can be many eV wide, and another zero could have counted. Its energy hasn't been tested against measurement."], "structure": {"cell": {"a": 4.363, "c": 10.834}, "sites": [["Sr", "2g", 0, 0.5, 0.2579], ["Pt", "1a", 0, 0, 0], ["Pt", "2g", 0, 0.5, 0.6221], ["In", "1b", 0.5, 0.5, 0], ["Ga", "1c", 0.5, 0.5, 0.5], ["Ga", "1d", 0, 0, 0.5], ["Ga", "2g", 0, 0.5, 0.8548]], "relaxed_in": "r²SCAN", "starting_structure": "a calculated one from the Alexandria database"}, "values": {"unscreened_plasma_energy_of_free_electrons_eV": 4.84, "least_unscreened_plasma_energy_over_polarisations_eV": 2.92, "polarisation_of_plasmon_and_onset": "across c", "lowest_plasmon_eV": 12.78, "interband_onset_eV": null, "reflectance_percent": {"450 nm": 55, "550 nm": 59, "633 nm": 64, "650 nm": 64}, "permittivity_at_633_nm": {"ε1": -9.6, "ε2": 15}, "interband_ε2": {"0.5 eV": 58, "0.75 eV": 41, "1 eV": 30, "1.25 eV": 27, "1.5 eV": 20, "2 eV": 14, "3 eV": 6.8, "5 eV": 5.9}, "plasmonic_quality_−ε1/ε2_at_633_nm": 0.62, "colour_CIELAB": {"L*": 82, "a*": 1, "b*": 5, "C*": 5}, "sunlight_absorbed_by_an_opaque_piece_percent": 35, "daylight_through_a_10_nm_film_percent": 32, "width_of_hyperbolic_range_eV": 0.0, "absorption_of_a_small_sphere_in_water_um2_per_um3": {"400 to 700 nm": 25, "700 to 1350 nm": 5.4}, "mean_interband_ε2_from_800_to_2500_nm": 33}, "ground_state": {"method": "r²SCAN", "program": "dft", "energy_above_hull_meV_per_atom": 32, "magnetic_order": "none"}, "notes_on_the_results": {"notes": ["The free electrons' plasma energy is 4.84 eV (5.6 across c and 2.9 along c). The plasmon is given for light polarised across c, where the crystal conducts best. That polarisation's ε₁ first rises through zero at 6.49 eV, but with an ε₂ of 3.9 that is too damped to count as a plasmon. With such a loss a zero counts only if its width is under a fifth of its energy, and this one's width is 3.47 eV. The lowest zero that is sharp, or has little loss, is the plasmon at 12.78 eV.", "Up to 8 eV, the mean ε₂ of the transitions between bands has a local peak of 4.8 at 7.2 eV. For light polarised across c, the ε₂ of the transitions between bands is already over 1 at 0.3 eV, the lowest energy that is looked at, so no onset is given. A clear window, in which it stays under 1 just above the plasmon, is looked for only where the plasmon lies under 5 eV.", "At 633 nm, depending on the polarisation, it reflects 61% across c and 71% along c, a contrast of 10 points.", "The absorption of a small sphere of it in water has no strong, clear peak between 0.5 and 5 eV, but rises to 72 μm² per μm³ by 5 eV. The sphere's plasmon needs ε₁ near −3.5 and a small ε₂.", "From 3.01 eV to 4.46 eV, ε₁ is negative for one polarisation and positive for another, and that is the widest of several such stretches. But to count as hyperbolic it has to be larger in size than ε₂ in both, and no such range is 0.05 eV wide. Within that stretch it comes nearest at 3.28 eV, where ε is −2.7 + 7.2i across c and 1.2 + 7.3i along c."]}, "run_times": {"this_property": ["r²SCAN single point with independent-particle optics (10 atoms, 294 k-points, 147-point k-mesh for the optics, 159 bands, k·p interpolation between the k-points): 2.0 min on 4 vCPUs (AMD EPYC)."]}}